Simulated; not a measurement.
{"formula": "Nd2Cu2O5", "space_group": "Pbam", "property": "magnetic ordering temperature, exchange couplings and magnons", "method": {"name": "r²SCAN linear response, with a classical Monte Carlo", "program": "Our DFT code and UppASD 6.0.2", "known_error": "On insulators it came within a fifth of the measured ordering temperature for 10 of 16 in our first test, but within a quarter for only 3 of 11 in a second, where it gave 0.5 to 5 times the measured one."}, "notes": ["The spins are turned slightly, with all the electrons free to relax, and the energy is mapped on E = −Σ J e·e over pairs of unit vectors, so a positive J favours parallel spins.", "The magnons are from linear spin-wave theory without anisotropy.", "The response is on a k-mesh of 90 points, with 372 empty bands and a smearing of 0.05 eV.", "The response leaves out the U with which the crystal was relaxed.", "The Curie–Weiss temperature is much rougher than an ordering temperature, and can have the wrong sign where couplings compete.", "A coupling's neighbours are the number of such pairs that an atom of its first site has, on average.", "With the same couplings, quantum spins S would have mean-field and Curie–Weiss temperatures (S + 1)/S times as large as these classical ones.", "On Cu, r²SCAN's magnons are probably too high, as Sr₂CuO₂Cl₂'s are by over half.", "The remaining notes are on the crystal's structure and ground state.", "Nd is calculated as trivalent, with its 4f electrons held in the core, so their moment and levels are left out. Its PAW file is pslibrary's, regenerated with an added f projector that was set by agreement with VASP.", "In our tests on ten oxides and oxychlorides of divalent Cu, the gap in r²SCAN with a U missed measured ones by 0.4 eV on average, and was from 1.0 too narrow to 0.4 too wide.", "r²SCAN+U can choose the wrong magnetic order, or give one to a crystal that really has none."], "structure": {"cell": {"a": 5.728, "b": 10.016, "c": 3.77}, "sites": [["Nd", "4g", 0.1451, 0.1505, 0], ["Cu", "4h", 0.1894, 0.4065, 0.5], ["O", "2b", 0, 0, 0.5], ["O", "4g", 0.2249, 0.4007, 0], ["O", "4h", 0.0892, 0.7033, 0.5]], "relaxed_in": "r²SCAN+U (U = 3 eV on Cu)", "starting_structure": "a measured one from the Crystallography Open Database"}, "values": {"neel_temperature_without_4f_moments_K": 237, "mean_field_temperature_without_4f_moments_K": 402, "curie_weiss_temperature_without_4f_moments_K": -228, "model_keeps_the_order": true, "magnon_bandwidth_meV": 368, "fastest_magnon_speed_km_per_s": 130, "slowest_magnon_speed_km_per_s": 42, "mean_spins_with_what_they_induce_μB": {"Cu": 0.7}, "chief_couplings": [{"pair": "Cu–Cu", "distance_Å": 2.87, "neighbours": 1, "spins": "opposed", "J_meV": -0.9}, {"pair": "Cu–Cu", "distance_Å": 3.77, "neighbours": 2, "spins": "opposed", "J_meV": -25.8}, {"pair": "Cu–Cu", "distance_Å": 4.02, "neighbours": 1, "spins": "opposed", "J_meV": -22.6}, {"pair": "Cu–Cu", "distance_Å": 4.25, "neighbours": 2, "spins": "parallel", "J_meV": 4.9}, {"pair": "Cu–Cu", "distance_Å": 5.51, "neighbours": 2, "spins": "parallel", "J_meV": 7.1}, {"pair": "Cu–Cu", "distance_Å": 5.68, "neighbours": 4, "spins": "opposed", "J_meV": -0.42}, {"pair": "Cu–Cu", "distance_Å": 8.55, "neighbours": 2, "spins": "opposed", "J_meV": -2.1}]}, "ground_state": {"method": "r²SCAN+U", "program": "our DFT code", "energy_above_hull_meV_per_atom": 32, "magnetic_order_without_4f_moments": "antiferromagnetic"}, "notes_on_the_results": {"notes": ["In this calculation it is an insulator. The 4f spins of Nd are left out, since those electrons are held in the core. So these results are for the other spins alone. In the real crystal the 4f spins couple to those, which can change the order, its temperature and its magnons, most where the other spins' own couplings are weak.", "All of one atom's couplings add up to: Cu +104 meV. In such a sum each counts as positive where it favours this order. The model fades them out between 7 and 14 Å, and each sum is of the faded ones, though the chief couplings are given whole. In the model, parallel spins lie 81 meV per spin above this order, with the structure held.", "In the model this order is stable against every small turn, so no spiral, canting or other order lies lower."]}, "run_times": {"this_property": ["Our DFT code, r²SCAN single point (36 atoms, 36 k-points, spin-polarised, light settings): 23 s on 16 vCPUs (AMD EPYC).", "Our DFT code, r²SCAN single point with exchange couplings (36 atoms, 90 k-points, spin-polarised): 36 min on 16 vCPUs (AMD EPYC).", "UppASD, classical Heisenberg Monte Carlo temperature scan with the model's ground state and spin waves (8 spins and 876 couplings per cell, supercells of some thousands of spins): 19 s on 16 vCPUs (Intel Xeon).", "Together these used 9.8 vCPU-hours."]}}